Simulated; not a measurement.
{"formula": "Ca2BiScO6", "space_group": "P2_1/c", "property": "orbital make-up of the electronic states", "method": {"name": "r²SCAN, with Löwdin's projections of the states", "program": "our DFT code", "known_error": "In our tests on 61 crystals, our DFT code and VASP agreed within 0.05 eV on a centre and 1 point on a share nine times in ten, but another choice of orbitals often changes a share by 10 to 60% of itself, and typically moves a centre by 0.1 eV, or by 0.3 for an early metal's d and 0.7 for a metal's p."}, "notes": ["Our DFT code projects the states on free atoms' orbitals, made orthogonal by Löwdin's method, and our own script averages over energy, so counts and shares are approximate.", "A shell's centre is the mean energy of the middle 80% of its filled states, over all its element's atoms, and its marks are the means around their 10% and 90% points. Its count includes its share of the bonds, so a formally empty shell has one too.", "What a shell has below the lowest energy that is counted, as in the 2s bands of N, O and F, is left out, so its count can be short.", "Energies are from the valence-band top, and states are counted down to −12 eV, or −17 for Bi 6s. A shell may have gaps between its marks, so its centre is a mean and needn't be a level. Weight in a distant band can pull a mark far out, and the centre too.", "The shares of the highest filled and the lowest empty state are means over any states that are degenerate with them. Those within 0.3 eV can differ, since a flatter band nearby can outweigh that state.", "The rest of the states lies in shells that aren't named, such as most elements' outer s, or in no orbital, as between the atoms. Most metals' empty p shells aren't projected on, so their neighbours' counts and shares take in part of that weight.", "The empty d shell of Ca is projected on for the shares, and not for the counts.", "The d shells of Ca and Sc are wide enough to take in part of the neighbours' states, so their weight in the filled states can be too high.", "These states are calculated without spin–orbit coupling, which would split Bi 6p.", "The remaining notes are on the crystal's structure and ground state.", "The gap in r²SCAN is typically 20 to 30% too narrow, by our tests."], "values": {"filled_shells": {"Bi 6s": {"electrons_per_atom": 0.9, "centre_eV": -8.15, "lower_mark_eV": -8.3, "upper_mark_eV": -8.1}, "Bi 6p": {"electrons_per_atom": 1.1, "centre_eV": -3.58, "lower_mark_eV": -3.9, "upper_mark_eV": -2.7}, "Sc 3d": {"electrons_per_atom": 1.2, "centre_eV": -2.03, "lower_mark_eV": -3.7, "upper_mark_eV": -0.8}, "O 2p": {"electrons_per_atom": 5.1, "centre_eV": -1.39, "lower_mark_eV": -3.6, "upper_mark_eV": -0.3}}, "shares_within_0.3_eV_of_the_valence_band_top_percent": {"O 2p": 95, "Ca 3d": 2, "Sc 3d": 1, "the rest": 2}, "shares_within_0.3_eV_of_the_conduction_band_bottom_percent": {"O 2p": 41, "Bi 6s": 31, "Sc 3d": 19, "Ca 3d": 2, "the rest": 7}, "shares_of_the_highest_filled_state_percent": {"O 2p": 96, "Ca 3d": 2, "the rest": 2}, "shares_of_the_lowest_empty_state_percent": {"O 2p": 37, "Bi 6s": 31, "Sc 3d": 22, "Ca 3d": 3, "the rest": 7}}, "structure": {"cell": {"a": 5.57, "b": 5.769, "c": 9.739, "beta": 124.76}, "sites": [["Ca", "4e", 0.2655, 0.0553, 0.7502], ["Bi", "2a", 0, 0, 0], ["Sc", "2d", 0.5, 0, 0.5], ["O", "4e", 0.1396, 0.0437, 0.2495], ["O", "4e", 0.2542, 0.7001, 0.0583], ["O", "4e", 0.3605, 0.2, 0.0573]], "relaxed_in": "r²SCAN", "starting_structure": "a calculated one from the Alexandria database"}, "ground_state": {"method": "r²SCAN", "program": "our DFT code", "energy_above_hull_meV_per_atom": 0, "magnetic_order": "none"}, "run_times": {"this_property": ["Our DFT code, r²SCAN single point with density of states, 2 runs (20 atoms, 75 k-points, 700-point k-mesh for the density of states): 32 to 40 s each on 16 vCPUs (AMD EPYC).", "Of these, the runs added for the analysis of the shells (methods run: r²SCAN) used 11 vCPU-minutes.", "Of these, the runs added for the analysis of the band edges (methods run: r²SCAN) used 8.5 vCPU-minutes.", "A calculation may also rest on runs that weren't added for it."]}}